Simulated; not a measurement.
{"property": "migration barrier of a dopant or an impurity", "host": "MgO", "host_structure": "rock-salt", "guest": "V", "defect": "interstitial V", "charge": 3, "unpaired_electrons": 2, "choice_of_charge": "A rough first look in r²SCAN tried the charges +5, +4, +3 and +2. This one was taken as the lowest of those over part of the gap. It needn't be the stable one at a given Fermi level.", "definition": "The highest point of the lowest path that was found on which the guest can travel without end in at least one direction, counted from the defect's lowest form (a form is a relaxed local minimum), at a fixed charge and spin. As for diffusion in equilibrium, the path needn't pass through that form, though a guest that starts there has to get out of it first. The guest may take a host atom's site while that atom stays beside it (within 3.3 Å for the lowest form, unless the path has a lower one, and about 4.7 Å on the way, or 0.3 Å more in the larger cell). It leaves out the energy to form the defect, and any trapping at others.", "method": "Plane-wave PAW DFT in our DFT code, on the host's r²SCAN lattice, with the supercell fixed and all atoms free. Forms were relaxed from many starts and joined by climbing-image elastic bands, in r²SCAN at 420 eV, in 128 sites with one mean-value k-point. The search then went on from its low forms and hops in 250 sites with the Γ point. In all it took 102 relaxations and 73 bands in r²SCAN. r²SCAN's barrier is from single points on the deciding structures, at 520 eV with one mean-value k-point. HSE06's adds to each of those the change from r²SCAN to HSE06 in the 128-site cell, where both relaxed the forms and the bands. HSE06 had no search of its own. The number of unpaired electrons was held, and a path on which it changes could be lower. A charged cell has a uniform background, and no correction, which would nearly cancel in a barrier. There is no zero-point, thermal, spin–orbit or added dispersion term.", "known_errors": "Against measured barriers of interstitials, r²SCAN missed 13 in covalent semiconductors, mostly silicon, by 0.11 eV on average (at worst 0.75 too low); 5 of H, Li and He in TiO₂, SnO₂ and In₂O₃ by 0.42 eV on average (at worst 1.15 too low); and 10 loosely measured ones, most in nitrides, by 0.43 eV on average (at worst 1.15 too low). HSE06 did about as well. None was of a halogen or in HfO₂, ZrO₂ or Al₂O₃, and a measured barrier can include trapping or be along a harder direction. The search can miss a lower form or path. A second one, with other random starts and twice the effort, moved 3 of 97 barriers by over 0.1 eV. VASP, on the same structures, came within 0.02 eV of 18 r²SCAN barriers of closed-shell defects in hosts with a gap, on average, and 0.11 at worst.", "doubts": ["Some of these results are doubtful; see the notes after them."], "migration_barrier_eV": {"r2SCAN": 0.75, "HSE06": null}, "r2SCAN_barrier_is_for_travel": "in all three dimensions", "why_null": {"HSE06": "In the smaller cell the highest point of its hop was an end that had to be held in place, so HSE06's change wasn't taken at a saddle."}, "directions": {"about": "These are r²SCAN's as relaxed, and those by extent count from form A. Directions and planes are in the conventional cell, and stand for their equivalents, which together may span more dimensions than one path does. All but the lowest had a lighter search, and so are upper bounds.", "r2SCAN_barriers_by_extent_of_travel_eV": {"in all three dimensions": 0.75}}, "path": {"about": "Structures and energies here are r²SCAN's as relaxed, before the final single points, and energies count from form A. A letter stands for all of a form's copies by symmetry, and a hop may be taken either way. Up to five of the lowest forms are listed, with those on the path. Other atoms than those named may lie well off their sites.", "forms": {"A": {"r2SCAN_energy_eV": 0.0, "is": "V 0.3 Å from a site of Mg, with a displaced Mg atom 2.3 Å from it. Nearest to the guest are 3 O at 1.89 to 1.95 Å, 3 O at 2.25 to 2.26 Å and 1 Mg at 2.27 Å."}, "B": {"r2SCAN_energy_eV": 0.66, "is": "V between the sites, with a displaced Mg atom 2.5 Å from it. Nearest to the guest are 3 O at 1.84 Å and 1 O at 2.22 Å."}, "C": {"r2SCAN_energy_eV": 0.74, "is": "V between the sites. Nearest to the guest are 3 O at 1.82 to 1.90 Å, 2 O at 2.20 to 2.21 Å and 1 Mg at 2.24 Å."}}, "hops": [{"hop": 1, "between": ["A", "C"], "largest_moves": "Mg by 1.2 Å and V by 0.9 Å", "r2SCAN_energies_along_it_eV": [0.0, 0.19, 0.55, 0.75, 0.74]}, {"hop": 2, "between": ["C", "A"], "largest_moves": "Mg by 1.6 Å and V by 1.5 Å", "r2SCAN_energies_along_it_eV": [0.74, 0.75, 0.75, 0.6, 0.23, 0.0], "is_the_highest": true, "its_moments_or_occupations_change_on_the_way": true}], "a_sequence_of_hops_that_repeats": [1, 2], "at_the_highest_saddle": "Nearest to the guest are 3 O at 1.83 to 2.01 Å, 2 O at 2.21 to 2.23 Å and 1 Mg at 2.26 Å."}, "r2SCAN_as_relaxed_by_sites_in_the_supercell_eV": {"128": 0.94, "250": 0.75, "128, for the larger cell's form and saddle": 0.94}, "structures": {"about": "The cells are the host's r²SCAN ones. The atoms are those within 4.5 Å of the guest, in Å from it, as r²SCAN relaxed them. The saddle needn't lie beside the lowest form.", "space_group": "Fm-3m (225)", "conventional_cell_ang": [[4.204, 0.0, 0.0], [0.0, 4.204, 0.0], [0.0, 0.0, 4.204]], "supercell_ang": [[0.0, 10.511, 10.511], [10.511, 0.0, 10.511], [10.511, 10.511, 0.0]], "lowest_form": ["V 0.00 0.00 0.00", "O 0.16 -1.88 0.17", "O 0.16 0.17 -1.88", "O -1.93 0.18 0.18", "O 0.15 2.24 0.19", "O 2.24 0.19 0.19", "O 0.15 0.19 2.24", "Mg 1.30 1.32 1.32", "Mg -2.01 0.20 -1.97", "Mg -2.01 -1.97 0.20", "Mg 0.17 -1.99 -1.99", "Mg 2.33 0.19 -1.96", "Mg 2.33 -1.96 0.19", "Mg 0.16 2.35 -1.95", "Mg 0.16 -1.95 2.35", "Mg -1.99 2.34 0.19", "Mg -1.99 0.19 2.34", "O -1.92 -1.90 -1.89", "O 2.26 -1.89 -1.89", "O -1.91 2.29 -1.89", "O -1.91 -1.89 2.29", "Mg 2.57 2.58 -0.10", "Mg 2.57 -0.10 2.58", "Mg -0.13 2.58 2.58", "O 2.28 2.31 -1.96", "O 2.28 -1.96 2.31", "O -1.99 2.31 2.31", "Mg 0.17 0.20 -4.06", "Mg 0.17 -4.06 0.20", "O 2.34 2.36 2.36", "Mg -4.08 0.20 0.20", "O 0.18 -4.01 -1.89", "O 0.18 -1.89 -4.01", "O -1.92 -4.00 0.20", "O -1.92 0.20 -4.00", "Mg 4.45 0.19 0.19", "O -4.03 0.20 -1.90", "O -4.03 -1.90 0.20", "Mg 0.17 4.47 0.20", "Mg 0.17 0.20 4.47"], "highest_saddle": ["V 0.00 0.00 0.00", "O -0.10 1.37 -1.21", "O -0.10 -1.21 1.37", "O 1.58 -0.89 -0.89", "O 1.68 1.01 1.01", "O -1.81 -0.92 -0.92", "Mg -0.13 -1.59 -1.59", "Mg -0.08 1.62 1.62", "O -1.84 1.02 1.02", "Mg 2.06 1.25 -1.09", "Mg 2.06 -1.09 1.25", "Mg -2.20 -1.08 1.20", "Mg -2.20 1.20 -1.08", "Mg -0.09 -3.22 1.16", "Mg -0.09 1.16 -3.22", "O -0.08 -3.32 -0.99", "O -0.08 -0.99 -3.32", "Mg -0.08 3.35 -1.04", "Mg -0.08 -1.04 3.35", "O -0.08 1.13 3.40", "O -0.08 3.40 1.13", "O 2.01 1.11 -3.12", "O 2.01 -3.12 1.11", "Mg 2.01 -3.23 -0.96", "Mg 2.01 -0.96 -3.22", "O 2.03 3.26 -1.00", "O 2.03 -1.00 3.26", "O -2.19 1.12 -3.13", "O -2.19 -3.13 1.12", "Mg -2.20 -0.96 -3.22", "Mg -2.20 -3.22 -0.96", "O -2.19 -1.00 3.25", "O -2.19 3.25 -1.00", "Mg 2.03 3.33 1.09", "Mg 2.03 1.09 3.33", "Mg -2.19 3.32 1.09", "Mg -2.19 1.09 3.32", "O 4.06 1.09 -0.98", "O 4.06 -0.98 1.09", "Mg 4.18 -0.99 -0.99", "Mg 4.15 1.11 1.11", "O -4.22 1.09 -0.98", "O -4.22 -0.98 1.09"]}, "notes_on_the_results": {"doubts": ["In r²SCAN a form with the displaced host atom further from the guest, or the host further rearranged, lies up to 0.7 eV below the lowest compact form. It isn't the zero here, so the barrier may be too low by that much, or the defect may break up before it travels."]}, "warnings_in_any_run_including_those_set_aside": {"cutoff_below_recommended": "The cutoff of 420 eV is below the recommended 500 eV.", "changed_orbitals": "An atom's p, d or f electrons moved to other orbitals or atoms between two SCF runs.", "changed_spin": "The magnetic moment of an atom or the cell changed by 0.5 Bohr magnetons between two SCF runs.", "neb_electronic_states": "The barrier may be based on energies from two different electronic states.", "neb_end_point": "The last end point is at least 0.010 eV higher than another geometry on the same side of the energy maximum, so the barrier from this end point is underestimated.", "barrier_in_doubt": "The path is highest at an end point, so it has no barrier, to the accuracy of force_tolerance."}, "run_times": ["a first look at one charge, with several r²SCAN relaxations side by side, in our DFT code (129 atoms): 715 s on 16 vCPUs (AMD EPYC).", "a stretch of the search, which is many r²SCAN relaxations and elastic bands, in our DFT code, 12 runs (129 to 251 atoms): 1,314 to 12,116 s each on 16 vCPUs (AMD EPYC).", "r²SCAN single point, in our DFT code, 4 runs (129 atoms): 19 to 33 s each on 16 vCPUs (AMD EPYC).", "r²SCAN single point, at the higher cutoff and on the finer mesh, in our DFT code, 4 runs (251 atoms): 153 to 275 s each on 16 vCPUs (AMD EPYC).", "relaxations in r²SCAN and then in HSE06, in our DFT code (129 atoms): 568 s on 16 vCPUs (AMD EPYC).", "elastic bands in r²SCAN and then in HSE06, with their ends' relaxations, in our DFT code, 3 runs (129 atoms): 1,690 to 2,787 s each on 16 vCPUs (AMD EPYC).", "elastic bands in r²SCAN and then in HSE06, with their ends' relaxations, in our DFT code (129 atoms): 2,203 s on 32 vCPUs (Intel Xeon).", "HSE06 single point, in our DFT code (129 atoms): 264 s on 16 vCPUs (AMD EPYC)."]}